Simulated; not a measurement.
{"formula": "U3Cu3Sb4", "space_group": "I-43d", "property": "magnetic ground state among collinear orders", "method": {"name": "r²SCAN", "program": "dft", "known_error": "On compounds of Ce, Yb and the actinides in our tests, it told rightly whether a magnet has a net moment or is an antiferromagnet in 29 of 41, and gave moments to 30 of 43 that have no magnetic order. Its competing phases and elements may have used any of our builds. Put on one zero, their energies agreed within 0.13 meV per atom in nine of ten, but about one magnetic run in fifty ended in another state."}, "notes": ["The moments are spins alone, and a site's is that within a sphere whose radius is about 0.4 of its atom's shortest bond.", "The values with spin–orbit coupling rest on a further run, with no atom moved and the spins started along c. All the others leave it out. A small change in an actinide's spin doesn't show that the coupling matters little.", "A partly filled 5f shell has several states in r²SCAN, and a calculation can end in one that is up to 0.1 eV per atom above the lowest, with another gap and another ranking of the magnetic orders. In our tests, r²SCAN's volumes for metals with moments on uranium ran from 4% too small to 7% too large.", "The moments on uranium are the spins alone, without the orbital moment, which opposes the spin and is usually as large or larger. The real moments on uranium, and their order, may be quite different, and in many such metals they vanish.", "The fillings of the 5f orbitals in these states weren't compared, so some of the difference between them may not be a coupling of the spins.", "DFT can miss strong correlation in the 5f bands of uranium, so the real states at the Fermi level may be quite different.", "r²SCAN can give a metal moments that are too large, or that the real one lacks, and can choose the wrong order."], "caution": "Some of these results are doubtful; see the notes after them.", "structure": {"cell": {"a": 9.698}, "sites": [["U", "12a", 0.375, 0, 0.25], ["Cu", "12b", 0.875, 0, 0.25], ["Sb", "16c", 0.0806, 0.0806, 0.0806]], "relaxed_in": "r²SCAN", "starting_structure": "a calculated one from the Materials Project"}, "values": {"magnetic_order": "antiferromagnetic", "kind_of_order_is_decided_in_this_method": false, "net_moment_μB_per_formula_unit": 0.0, "site_moments_μB": {"U": [2.61, -2.61]}, "with_spin_orbit": {"sizes_of_spin_moments_μB": {"U": 2.45}}, "without_it_on_the_same_k_points": {"sizes_of_spin_moments_μB": {"U": 2.61}}, "list_of_orders": [{"order": "the ground state's order (spins opposed in half of the U–U pairs at 4.54 Å and 2/3 at 5.43 Å)", "energy_meV_per_magnetic_atom": -37}, {"order": "spins opposed in 2/3 of the U–U pairs at 4.54 Å and half at 5.43 Å", "energy_meV_per_magnetic_atom": -35}, {"order": "spins opposed in half of the U–U pairs at 4.54 Å and half at 5.43 Å", "energy_meV_per_magnetic_atom": -31}, {"order": "spins opposed in half of the U–U pairs at 4.54 Å and all at 5.43 Å", "energy_meV_per_magnetic_atom": -25}, {"order": "parallel spins", "energy_meV_per_magnetic_atom": 0}]}, "measured": ["The measured magnetic order is ferromagnetic, at low temperature (quoted by Klimczuk et al., arXiv:0804.0393, 2008).", "A real order can be non-collinear, or repeat over a longer distance than any of the few arrangements that are calculated."], "ground_state": {"method": "r²SCAN", "program": "dft", "energy_above_hull_meV_per_atom": 0}, "notes_on_the_results": {"notes": ["By their coarse meshes of k-points, the list's energies can be several meV off.", "The magnetic order is undecided, since the lowest states are too close to rank with confidence. One of them has a net moment of 3.0 μB per formula unit, and the values are for another. Spins are opposed in half of the U–U pairs at 4.54 Å and in 2/3 at 5.42 Å.", "This is the lowest state found from nine collinear starts. The list's distances and energies, per U, are from rougher runs with fewer k-points, on the structure relaxed from parallel spins. With the two compared states relaxed and with the full k-points, this state lies 52 meV per U below parallel spins. The list leaves out further states, from +1.0 up.", "In its magnetic order, a distortion shifts atoms by up to 0.05 Å, which is averaged out in the structure that is given.", "The ground state's bands, in r²SCAN, touch or overlap only slightly, and that functional can close a real gap.", "Spin–orbit coupling takes the ground state's density of states at the Fermi level from 0.05 to 0.12 per eV per atom."]}}